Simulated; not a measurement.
{"formula": "Ta4BTe8", "space_group": "Pbam", "property": "Bader charges", "method": {"name": "r²SCAN+rVV10, with Bader's analysis of the density", "program": "our DFT code", "known_error": "In our tests on over 100 crystals, our DFT code's and VASP's mean charges of an element differed by 0.01 e in the median, and by about 0.3 e at most, in perchlorates, where our DFT code's match a calculation with all the electrons."}, "notes": ["Sites are numbered by element in the order of the structure's list, and are given only where an element's atoms differ by 0.05 e or more.", "A Bader charge is not an oxidation state: in a salt it's usually smaller, and in an alloy it also counts how the atoms share the space.", "Our own script averages the atoms' charges, and gives any maximum of the density on a bond between two like atoms of a non-metal or metalloid to those atoms.", "Electrons between the atoms, as in an electride, count as an atom's unless the density has a maximum there.", "The values leave out spin–orbit coupling."], "values": {"mean_charges_e": {"Ta": 1.33, "B": -1.85, "Te": -0.44}, "charges_of_unlike_sites_e": {"Te1": -0.19, "Te2": -0.31, "Te3": -0.62, "Te4": -0.63}, "mean_basin_volumes_Å3": {"Ta": 14.4, "B": 13.2, "Te": 33.8}}, "structure": {"cell": {"a": 11.26, "b": 16.856, "c": 3.601}, "sites": [["Ta", "4g", 0.1614, 0.0746, 0], ["Ta", "4h", 0.0752, 0.9289, 0.5], ["B", "2a", 0, 0, 0], ["Te", "4g", 0.1209, 0.6721, 0], ["Te", "4g", 0.2053, 0.8278, 0], ["Te", "4h", 0.0908, 0.1902, 0.5], ["Te", "4h", 0.1926, 0.4934, 0.5]], "relaxed_in": "r²SCAN+rVV10", "starting_structure": "a measured one from the Crystallography Open Database"}, "ground_state": {"method": "r²SCAN+rVV10", "program": "our DFT code", "energy_above_hull_meV_per_atom": 0, "magnetic_order": "none"}, "run_times": {"this_property": ["Our DFT code, r²SCAN+rVV10 single point with Bader charges (26 atoms, 168 k-points): 53 s on 16 vCPUs (AMD EPYC)."]}}